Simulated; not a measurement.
{"formula": "TlHgMn2Cl8", "space_group": "P-1", "property": "magnetic ground state among collinear orders", "method": {"name": "r²SCAN+U+rVV10 (U = 1.7 eV on Mn)", "program": "dft", "known_error": "On oxides and halides with a U in our tests, it told rightly whether a magnet has a net moment or is an antiferromagnet in 158 of 184, missed measured ordered moments by 0.3 μB on average, and gave an order to 10 of 11 that really have none. Its competing phases and elements may have used any of our builds. Put on one zero, their energies agreed within 0.13 meV per atom in nine of ten, but about one magnetic run in fifty ended in another state."}, "notes": ["The moments are spins alone, and a site's is that within a sphere whose radius is about 0.4 of its atom's shortest bond.", "A label such as Cl4 counts that element's sites, in the structure's order.", "The values with spin–orbit coupling rest on a further run, with no atom moved and the spins started along c. All the others leave it out.", "In our tests on five chlorides and bromides, the gap in r²SCAN with a U was up to 1.5 eV too narrow."], "caution": "Some of these results are doubtful; see the notes after them.", "values": {"magnetic_order": "ferromagnetic", "kind_of_order_is_decided_in_this_method": false, "net_moment_μB_per_formula_unit": 9.0, "magnetisation_T": 0.35, "site_moments_μB": {"Mn": 4.09, "Cl4": 0.04}, "with_spin_orbit": {"sizes_of_spin_moments_μB": {"Mn": 4.09}, "net_spin_moment_μB_per_formula_unit": 9.0}, "without_it_on_the_same_k_points": {"sizes_of_spin_moments_μB": {"Mn": 4.09}, "net_spin_moment_μB_per_formula_unit": 9.0}, "list_of_orders": [{"order": "parallel spins", "energy_meV_per_magnetic_atom": 0}, {"order": "spins opposed in none of the Mn–Mn pairs at 3.76 Å, all at 5.97 Å, all at 6.09 Å and half at 6.22 Å", "energy_meV_per_magnetic_atom": 0.3}, {"order": "spins opposed in none of the Mn–Mn pairs at 3.76 Å, none at 5.97 Å, all at 6.09 Å and half at 6.22 Å", "energy_meV_per_magnetic_atom": 1.0}, {"order": "spins opposed in none of the Mn–Mn pairs at 3.76 Å, none at 5.97 Å, none at 6.09 Å and half at 6.22 Å", "energy_meV_per_magnetic_atom": 1.3}, {"order": "spins opposed in all of the Mn–Mn pairs at 3.76 Å, all at 5.97 Å, all at 6.09 Å and half at 6.22 Å", "energy_meV_per_magnetic_atom": 65}]}, "structure": {"cell": {"a": 6.22, "b": 6.221, "c": 9.278, "alpha": 68.14, "beta": 77.07, "gamma": 65.95}, "sites": [["Tl", "1a", 0, 0, 0], ["Hg", "1b", 0, 0, 0.5], ["Mn", "2i", 0.403, 0.4588, 0.2125], ["Cl", "2i", 0.0319, 0.4405, 0.3199], ["Cl", "2i", 0.3386, 0.3644, 0.9951], ["Cl", "2i", 0.3531, 0.7713, 0.3112], ["Cl", "2i", 0.3021, 0.9345, 0.6762]], "relaxed_in": "r²SCAN+U+rVV10 (U = 1.7 eV on Mn)", "starting_structure": "a calculated one from the Alexandria database"}, "ground_state": {"method": "r²SCAN+U+rVV10", "program": "dft", "energy_above_hull_meV_per_atom": 120}, "notes_on_the_results": {"notes": ["By their coarse meshes of k-points, the list's energies can be several meV off.", "The crystal's relaxation moved far from the starting structure.", "The crystal's strongest bonds, judged by their lengths, formed layers before its relaxation, and now form a three-dimensional network.", "The magnetic order is undecided, since the lowest states are too close to rank with confidence. One of them has opposed spins and no net moment, and the values are for another.", "This is the lowest state found from 22 collinear starts. The list's distances and energies, per Mn, are from rougher runs with fewer k-points, on the structure relaxed from parallel spins. With the full k-points, and relaxed only where that promised a gain, the best other state lies 0.3 meV per Mn higher. The gap depends on the order: in r²SCAN+U+rVV10 and on the same k-points, another state, with opposed spins and no net moment, has a gap that is 0.09 eV wider. The list leaves out further states, from +1.4 up.", "The electrons with a U may settle in several states, and this is the lowest that a search found in this cell."]}}